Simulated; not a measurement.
{"formula": "Cr2O3", "space_group": "R-3c", "property": "lattice thermal conductivity", "of": {"temperature_K": 600}, "method": {"name": "the phonons' Boltzmann equation with three-phonon, four-phonon and isotope scattering but none by spins, and wave-like tunnelling between branches, on forces from r²SCAN+U", "program": "The DFT code, phono3py 4.13 and FourPhonon 1.3, with our own scripts for the force constants", "known_error": "In our test of r²SCAN near 300 K on 44 crystals that are bonded in three dimensions, it lay typically 13% above single crystals' measured values and 50% above polycrystals', and one in ten was off by a factor of 2. None of those was a metal or a magnet, or held hydrogen."}, "notes": ["The conductivity is a mean over directions, for the perfect lattice as it is at 0 K, whether or not that survives to this temperature.", "The force constants were fitted to the forces in 96 randomly displaced supercells, with Born charges found by perturbation theory with PBEsol+U, on the crystal as relaxed in that, with a U of 2.8 eV on Cr.", "The forces are those of the antiferromagnetic state that was calculated, at 0 K. Heat that the spins carry is left out, and so is their scattering of phonons. That scattering would lower the lattice's part, above all where the spins are disordered. In our test at 300 K, MnF₂, MnO and MnTe, and NiO and Fe₂O₃ with a U, came out at 0.7 to 1.4 times their measured conductivities, but Cr₂O₃ at 3.4 times.", "The strongest bonds set the cubic forces' share, which says little of a loosely held atom.", "The carriers' medians are weighted by the heat that each mode carries, and that of the free path needn't be the product of the other two. These medians follow whichever modes still carry the heat, so more scattering can raise them.", "Branches are counted from the lowest at each wavevector.", "The phonons' mesh has 1,089 wavevectors, and a listed mode's share of the heat is that of all its equivalent wavevectors together. The modes nearest Γ also stand for the longer waves that the mesh misses, so their shares, and those of the lowest frequencies, depend on the mesh.", "Tunnelling between branches is in the conductivity, and is left out of the shares of the heat and of the medians.", "The grains' walls are taken to scatter every phonon. The values by axis within one grain have the bulk crystal's tunnelling.", "The heat capacity and the diffusivity too are the vibrations' alone.", "Wavevectors q are in the reciprocal axes of the conventional cell.", "The remaining notes are on the crystal's structure and ground state.", "In our tests on oxides, the gap in r²SCAN with a U missed measured ones by 0.5 eV on average, and was about as often too wide as too narrow.", "r²SCAN+U can choose the wrong magnetic order, or give one to a crystal that really has none."], "structure": {"cell": {"a": 4.967, "c": 13.635}, "sites": [["Cr", "12c", 0, 0, 0.1525], ["O", "18e", 0.3057, 0, 0.25]], "relaxed_in": "r²SCAN+U (U = 1 eV on Cr)", "starting_structure": "a measured one from the Crystallography Open Database"}, "values": {"conductivity_W_per_m_K": 23, "conductivity_by_axis_W_per_m_K": {"a": 21, "b": 21, "c": 26}, "isotopically_pure_conductivity_W_per_m_K": 23, "conductivity_in_100_nm_grains_W_per_m_K": 14, "conductivity_by_axis_within_one_100_nm_grain_W_per_m_K": {"a": 13, "b": 13, "c": 16}, "frequency_below_which_heat_is_carried_in_100_nm_grains_cm-1": {"50%": 166, "90%": 325}, "percent_of_heat_by_the_lowest_three_branches_in_100_nm_grains": 69, "lattice_thermal_diffusivity_mm2_per_s": 5.9, "isochoric_heat_capacity_MJ_per_m3_K": 3.88, "heat_carriers": {"median_free_path_nm": 40, "median_speed_km_per_s": 4.4, "median_lifetime_ps": 8.5, "percent_of_heat_capacity_that_carries_half_the_heat": 1.2}, "frequency_below_which_heat_is_carried_cm-1": {"50%": 122, "90%": 288}, "percent_of_heat_by_frequency_cm-1": {"0 to 50": 15, "50 to 100": 27, "100 to 150": 20, "150 to 200": 15, "200 to 250": 9, "250 to 300": 6, "300 to 350": 4, "over 350": 4}, "percent_of_heat_by_branch": {"1": 40, "2": 16, "3": 24, "4": 3, "5": 2, "6": 2, "7 to 30": 14}, "modes_that_carry_the_most_heat": [{"branch": 3, "at": "q = (1/11, 0, 0)", "equivalent_wavevectors": 6, "frequency_cm-1": 60, "speed_km_per_s": 8.5, "lifetime_ps": 42, "percent_of_heat": 5.0}, {"branch": 1, "at": "q = (1/11, 0, 1/3)", "equivalent_wavevectors": 6, "frequency_cm-1": 46, "speed_km_per_s": 4.2, "lifetime_ps": 150, "percent_of_heat": 4.6}, {"branch": 1, "at": "q = (1/11, 0, 0)", "equivalent_wavevectors": 6, "frequency_cm-1": 33, "speed_km_per_s": 4.7, "lifetime_ps": 97, "percent_of_heat": 3.7}, {"branch": 1, "at": "q = (0, 1/11, 1/3)", "equivalent_wavevectors": 6, "frequency_cm-1": 47, "speed_km_per_s": 4.5, "lifetime_ps": 99, "percent_of_heat": 3.4}, {"branch": 3, "at": "q = (0, 0, 1/3)", "equivalent_wavevectors": 2, "frequency_cm-1": 67, "speed_km_per_s": 8.1, "lifetime_ps": 62, "percent_of_heat": 3.1}, {"branch": 2, "at": "q = (1/11, 0, 0)", "equivalent_wavevectors": 6, "frequency_cm-1": 38, "speed_km_per_s": 5.5, "lifetime_ps": 40, "percent_of_heat": 2.0}, {"branch": 1, "at": "q = (1/11, 1/11, 1/3)", "equivalent_wavevectors": 12, "frequency_cm-1": 65, "speed_km_per_s": 4.6, "lifetime_ps": 30, "percent_of_heat": 1.7}, {"branch": 1, "at": "q = (1/11, 1/11, 0)", "equivalent_wavevectors": 6, "frequency_cm-1": 54, "speed_km_per_s": 4.3, "lifetime_ps": 66, "percent_of_heat": 1.7}], "heat_capacity_weighted_anharmonic_linewidth_percent_of_frequency": 1.1, "cubic_forces_at_classical_thermal_displacements_percent_of_harmonic": 19, "four_phonon_percent_of_heat_carrying_phonons_scattering": 4, "tunnelling_percent_of_conductivity": 2}, "measured": ["The measured thermal conductivity of the lattice is 16 W/(m K), at 300 K (quoted by Toher et al., arXiv:1407.7789, 2014).", "Defects scatter too, so a real sample's value tends to lie below a perfect crystal's."], "ground_state": {"method": "r²SCAN+U", "program": "dft", "energy_above_hull_meV_per_atom": 0, "magnetic_order": "antiferromagnetic"}, "notes_on_the_results": {"notes": ["The conductivity would be 5% higher without four-phonon scattering, and unchanged in the relaxation-time approximation.", "Our own correction for the longest sound waves, which phono3py's mesh samples poorly, gives 11% of the conductivity.", "By the fitted force constants, the lowest optical mode at Γ is 258 cm⁻¹, moving the atoms mostly along c, with 96% of its kinetic energy on Cr; and the lowest mode of the waves that double the cell, at q = (0, 1/2, 1), is 155 cm⁻¹, with 72% of its kinetic energy on Cr and 28% on O.", "A separate calculation of its harmonic spectrum, by frozen waves, found no imaginary mode at its own wavevectors."]}, "run_times": {"this_property": ["Drawing of randomly displaced supercells: 2 s on 4 vCPUs (AMD EPYC).", "r²SCAN+U single point, 84 runs (spin-polarised): from 10 s (50 atoms, 6 k-points) to 41 s (40 atoms, 12 k-points) on 16 vCPUs, summing to 23 min.", "r²SCAN+U single point, 16 runs (spin-polarised): from 17 s (30 atoms, 9 k-points) to 36 s (40 atoms, 2×2×2 k-mesh) on 4 vCPUs (AMD EPYC), summing to 6.7 min.", "PBEsol+U single point, 2 runs (10 atoms, spin-polarised): 8 s (98 k-points) and 15 s (432 k-points) on 4 vCPUs (AMD EPYC).", "PBEsol+U relaxation (10 atoms, 98 k-points, spin-polarised, 5 steps): 10 s on 4 vCPUs (AMD EPYC).", "PBEsol+U single point with band energies, 3 runs (10 atoms, 432 k-points, spin-polarised): from 17 s (bands at 31 k-points) to 26 s (bands at 92 k-points) on 4 vCPUs (AMD EPYC), summing to 63 s.", "PBEsol+U DFPT permittivity and Born charges with their ground state (10 atoms, 196 k-points, spin-polarised): 66 s on 16 vCPUs (AMD EPYC).", "phono3py and FourPhonon, phonon Boltzmann transport with three-phonon scattering and randomly sampled four-phonon processes, after a fit of force constants to given forces (10 atoms, 1,089 three-phonon q-points): 3.9 min on 16 vCPUs (AMD EPYC).", "Together these used 8.0 vCPU-hours."]}}